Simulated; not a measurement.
{"formula": "RbCaCeCl6", "space_group": "P-31c", "property": "magnetic ground state among collinear orders", "method": {"name": "r²SCAN+U (U = 1 eV on Ce)", "program": "dft", "known_error": "On oxides and halides of Ce and uranium we have tested it on only two measured magnets, which are too few to give its error."}, "notes": ["The moments are spins alone, and a site's is that within a sphere whose radius is about 0.4 of its atom's shortest bond.", "The electrons with a U may settle in several states, and this is the lowest that a search found in this cell. The moment on Ce is the spin alone, without the orbital moment, which opposes the spin and is usually larger.", "In our tests on UO₂, CeO₂ and CeF₃, the gap in r²SCAN+U was about 1 to 3 eV too narrow (against the measured gaps in Chen and Kaltsoyannis, J. Phys. Chem. C 126, 11426, 2022; Lukens et al., Chemical Science, 2023; and Itoh et al., Journal of Luminescence, 2009)."], "caution": "Some of these results are doubtful; see the notes after them.", "values": {"magnetic_order": "ferromagnetic", "kind_of_order_is_decided_in_this_method": false, "net_moment_μB_per_formula_unit": 1.0, "magnetisation_T": 0.037, "site_moments_μB": {"Ce": 0.99}}, "structure": {"cell": {"a": 7.254, "c": 13.885}, "sites": [["Rb", "2b", 0, 0, 0], ["Ca", "2c", "1/3", "2/3", 0.25], ["Ce", "2d", "2/3", "1/3", 0.25], ["Cl", "12i", 0.0034, 0.3734, 0.1394]], "relaxed_in": "r²SCAN+U (U = 1 eV on Ce)", "starting_structure": "a calculated one from the Alexandria database"}, "ground_state": {"method": "r²SCAN+U", "program": "dft", "energy_above_hull_meV_per_atom": 29}, "notes_on_the_results": {"notes": ["The magnetic order is undecided, since the lowest states are too close to rank with confidence. One of them has opposed spins and no net moment, and the values are for another. The spins lie 7.3 Å or more apart and hardly couple, so they would be paramagnetic at all but the lowest temperatures.", "This is the lowest state found from seven collinear starts. With the full k-points, and relaxed only where that promised a gain, the best other state, in which the share of Ce–Ce pairs that are opposed is none at 7.25 Å and all at 8.11 Å, lies within 0.1 meV per Ce of it."]}}